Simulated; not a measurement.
{"formula": "C13H9N3O2", "space_group": "P2_1", "property": "orbital make-up of the electronic states", "method": {"name": "r²SCAN+rVV10, with Löwdin's projections of the states", "program": "our DFT code", "known_error": "In our tests on 61 crystals, our DFT code and VASP agreed within 0.05 eV on a centre and 1 point on a share nine times in ten, but another choice of orbitals often changes a share by 10 to 60% of itself, and typically moves a centre by 0.1 eV, or by 0.3 for an early metal's d and 0.7 for a metal's p."}, "notes": ["Our DFT code projects the states on free atoms' orbitals, made orthogonal by Löwdin's method, and our own script averages over energy, so counts and shares are approximate.", "A shell's centre is the mean energy of the middle 80% of its filled states, over all its element's atoms, and its marks are the means around their 10% and 90% points. Its count includes its share of the bonds, so a formally empty shell has one too.", "Energies are from the valence-band top, and states are counted down to −12 eV. A shell may have gaps between its marks, so its centre is a mean and needn't be a level. Weight in a distant band can pull a mark far out, and the centre too.", "The shares of the highest filled and the lowest empty state are means over any states that are degenerate with them. Those within 0.3 eV can differ, since a flatter band nearby can outweigh that state.", "The rest of the states lies in shells that aren't named, such as most elements' outer s, or in no orbital, as between the atoms."], "caution": "Some of these results are doubtful; see the notes after them.", "structure": {"cell": {"a": 7.477, "b": 7.032, "c": 9.941, "beta": 103.02}, "sites": [["C", "2a", 0.0114, -0.0004, 0.01], ["C", "2a", 0.0281, 0.5874, 0.4214], ["C", "2a", 0.0601, 0.5, 0.3011], ["C", "2a", 0.048, 0.9683, 0.1514], ["C", "2a", 0.1423, 0.9586, 0.9344], ["C", "2a", 0.1623, 0.1318, 0.6115], ["C", "2a", 0.1736, 0.6176, 0.5354], ["C", "2a", 0.2194, 0.9032, 0.2214], ["C", "2a", 0.2333, 0.4325, 0.2936], ["C", "2a", 0.312, 0.8873, 0.0061], ["C", "2a", 0.3468, 0.5583, 0.5263], ["C", "2a", 0.353, 0.8643, 0.1485], ["C", "2a", 0.3752, 0.4658, 0.4073], ["H", "2a", 0.0588, 0.4976, 0.7936], ["H", "2a", 0.1187, 0.5598, 0.0422], ["H", "2a", 0.1522, 0.6873, 0.6276], ["H", "2a", 0.2427, 0.2008, 0.5479], ["H", "2a", 0.2586, 0.3606, 0.2034], ["H", "2a", 0.2485, 0.8797, 0.332], ["H", "2a", 0.4617, 0.5817, 0.6128], ["H", "2a", 0.4869, 0.8089, 0.1983], ["H", "2a", 0.512, 0.4194, 0.4032], ["O", "2a", 0.401, 0.7318, 0.8279], ["O", "2a", 0.3881, 0.3586, 0.0115], ["N", "2a", 0.1063, 1.0008, 0.7932], ["N", "2a", 0.2406, 0.0822, 0.7387], ["N", "2a", 0.4511, 0.8234, 0.9344]], "relaxed_in": "r²SCAN+rVV10", "starting_structure": "a measured one from the Crystallography Open Database"}, "values": {"filled_shells": {"C 2p": {"electrons_per_atom": 2.8, "centre_eV": -5.13, "lower_mark_eV": -9.9, "upper_mark_eV": -1.4}, "H 1s": {"electrons_per_atom": 0.7, "centre_eV": -6.18, "lower_mark_eV": -10.3, "upper_mark_eV": -3.6}, "O 2p": {"electrons_per_atom": 4.3, "centre_eV": -4.21, "lower_mark_eV": -8.9, "upper_mark_eV": -1.8}, "N 2p": {"electrons_per_atom": 2.7, "centre_eV": -5.96, "lower_mark_eV": -10.4, "upper_mark_eV": -1.4}}, "shares_within_0.3_eV_of_the_valence_band_top_percent": {"C 2p": 75, "N 2p": 23, "O 2p": 1, "the rest": 1}, "shares_within_0.3_eV_of_the_conduction_band_bottom_percent": {"O 2p": 44, "N 2p": 29, "C 2p": 23, "the rest": 3}, "shares_of_the_highest_filled_state_percent": {"C 2p": 76, "N 2p": 22, "O 2p": 1, "the rest": 1}, "shares_of_the_lowest_empty_state_percent": {"O 2p": 45, "N 2p": 29, "C 2p": 22, "the rest": 3}}, "ground_state": {"method": "r²SCAN+rVV10", "program": "our DFT code", "energy_above_hull_meV_per_atom": 371, "magnetic_order": "none"}, "notes_on_the_results": {"notes": ["What a shell has below the lowest energy that is counted, as in the 2s bands of N, O and F, is left out, so its count can be short. That limit may run through a band here, so the marks and centres of H 1s and N 2p may depend on it.", "The remaining notes are on the crystal's structure and ground state.", "In our tests on crystals of molecules, so narrow a gap in r²SCAN+rVV10 was typically 25 to 40% narrower than HSE06's, which may itself be too narrow."]}, "run_times": {"this_property": ["Our DFT code, r²SCAN+rVV10 single point with density of states (54 atoms, 48 k-points, 384-point k-mesh for the density of states): 2.3 min on 16 vCPUs (AMD EPYC)."]}}